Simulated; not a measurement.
{"material": "amorphous SiO₂/largely crystalline HfO₂ with an oxide layer of 50% B and 50% Zr", "family": "dipole layers between amorphous silica and largely crystalline hafnia", "design": {"dopant": "B", "codopant": "Zr", "share": 50}, "added_cations_1e14_per_cm2": {"B": 3.63, "Zr": 3.63}, "method": "Learned potentials made this structure. NEP89 quenched the two films, and PET-MAD relaxed them, and then, with every mass set to 25 u, melted the middle of the stack at 5000 K, held it at 3200 K for 4.5 ps, cooled it to 1400 K in 9 ps and then to 100 K, and relaxed it. r²SCAN at 500 eV (PAW, Γ point, dipole correction) then relaxed it for up to 12 steps, towards 0.12 eV/Å. Atoms tagged 0 stayed where the potentials put them, and those tagged 2 moved as one body. The undoped stacks' and crystalline oxides' values were calculated beforehand in the DFT code, with the same PAW files. A threshold shift is the vacuum step of a blank, which is the same stack with a layer of HfO₂, less this stack's.", "check_against_measurements": "This method missed its check: for six elements, differences between mean shifts were 0.32 V off, where 0.25 was allowed and predicting no change gives 0.44. That supports a large change's direction, and not its size. The other quantities are unchecked. No measured shift was compared for B. No measured shift was compared for Zr.", "limits": "There is no silicon channel, gate metal or fixed charge, and the layer was put at the interface by hand. The potentials have no explicit long-range electrostatics. PET-MAD's energies favour large dipoles more than r²SCAN's do, so it probably exaggerates differences between layers. The slab's free faces can set its gap. The melt's height is fixed by an assumed volume for each oxide, which the added thickness mostly repeats.", "note": "This is one small glass. Its step scatters from glass to glass by 0.6 to 1.2 V, depending on the layer, so only the mean of many is a prediction. A state's shares are as the DFT code divides it among the atoms, and another division would give other shares.", "zero_of_the_shifts": "The blank only adds HfO₂ to HfO₂, which should shift nothing, yet its vacuum step lies 0.26 ± 0.05 V from that of the stack with no layer, for an unknown cause. So the zero of these shifts is unsure by about that much, and those from the blank were mostly more negative than the measured ones. This layer's mean shift is negative from the blank and positive from the stack with no layer, so the calculation doesn't show which way it moves a threshold.", "threshold_shift_of_all_cells_V": {"mean": -0.126, "standard_error": 0.064, "cells": 127, "mean_from_the_stack_with_no_layer": 0.138}, "r2SCAN": {"vacuum_step_hafnia_less_silica_eV": -1.091, "slab_gap_eV": 4.51, "highest_filled_state_shares": {"O": 0.95, "Si": 0.0, "Hf": 0.05, "Zr": 0.0, "B": 0.0}, "lowest_empty_state_shares": {"O": 0.4, "Si": 0.0, "Hf": 0.6, "Zr": 0.0, "B": 0.0}, "threshold_shift_V": -0.402, "largest_force_left_eV_per_angstrom": 0.068, "dopants": {"B": {"effective_coordination_number": 2.95, "oxygen_bond_angstrom": 1.369, "share_of_its_oxygens_on_Si": 0.1, "share_of_its_oxygens_on_Hf": 0.5}, "Zr": {"effective_coordination_number": 4.37, "oxygen_bond_angstrom": 2.009, "share_of_its_oxygens_on_Si": 0.29, "share_of_its_oxygens_on_Hf": 0.47}}, "Si_O_Si_bridges": 44, "oxygens_on_one_Si": 8, "O_O_bonds": 0}, "HSE06_on_that_structure": {"vacuum_step_hafnia_less_silica_eV": -1.178, "slab_gap_eV": 5.568}, "structure_from_the_learned_potentials": {"cell_angstrom": [10.5, 10.5, 29.0], "elements": "O Si Si O O Si Si O O Si O O Si O O O O O Si O O O O O O O O O Si O O Si O O O Si Si O O O Si O O O Si O O Si O O Si Si Si O Si O O O O Si O O Si Si Si O Si Si O O O O Hf Hf O Hf Hf O O O Hf Hf O O O O O O O O O O Hf O O O Hf Hf Hf O O O O O O Hf O Hf O O O O O O O O O Hf Hf Hf O O O Hf O O O Hf O O Hf Hf Hf O O Hf O O Hf O O Hf O Hf O O Zr O O O Zr B O O O O O B B O O O Zr O B Zr", "tags": "1000101111101001001100001010101011101111000010000101110001101010001001101211121122121222121222211212211122211212112222212111111212112122221111221111111111111111111111", "positions_angstrom": [[10.48, 0.185, 9.935], [2.773, 7.508, 6.113], [5.548, 6.995, 6.917], [3.584, 1.217, 7.858], [0.477, 4.124, 13.426], [3.217, 6.475, 8.623], [0.489, 3.687, 11.887], [10.07, 0.156, 13.998], [2.502, 0.831, 10.13], [5.904, 10.477, 10.351], [7.626, 2.587, 9.331], [2.497, 7.604, 7.712], [1.202, 10.426, 13.849], [8.548, 8.969, 5.955], [0.393, 4.509, 6.691], [9.228, 6.687, 11.031], [6.854, 7.806, 7.429], [10.115, 5.268, 9.054], [3.885, 0.722, 9.346], [4.676, 9.755, 9.484], [9.142, 8.653, 8.525], [6.147, 5.694, 6.155], [2.276, 0.732, 5.725], [8.913, 0.657, 7.492], [1.678, 4.499, 11.125], [10.33, 0.14, 5.348], [9.804, 8.609, 12.545], [8.212, 4.478, 7.399], [9.228, 9.253, 13.911], [4.796, 1.503, 5.575], [0.675, 2.128, 11.572], [2.027, 4.667, 6.645], [2.997, 6.625, 10.195], [7.581, 9.143, 13.862], [6.066, 9.957, 11.853], [0.05, 9.358, 8.945], [6.488, 3.808, 9.496], [2.089, 1.18, 14.421], [6.23, 7.345, 12.238], [5.13, 1.444, 10.179], [6.69, 4.342, 6.856], [7.545, 0.778, 5.231], [4.416, 7.71, 5.96], [2.776, 3.269, 6.235], [6.199, 8.784, 12.965], [5.593, 3.934, 7.998], [2.401, 5.958, 5.677], [9.656, 5.201, 7.507], [9.346, 6.672, 6.896], [8.373, 3.659, 15.012], [8.824, 0.057, 5.96], [2.348, 5.922, 11.509], [1.138, 0.72, 10.97], [0.608, 8.294, 10.064], [1.202, 10.078, 6.053], [2.55, 5.073, 8.133], [4.798, 6.534, 8.277], [9.507, 4.097, 11.314], [5.514, 4.058, 10.755], [6.364, 1.635, 5.988], [7.514, 5.104, 9.837], [6.475, 1.238, 7.571], [9.06, 5.265, 10.3], [3.366, 1.736, 6.342], [7.773, 1.135, 8.554], [0.888, 9.844, 7.643], [10.46, 7.66, 11.424], [8.456, 7.984, 7.221], [6.737, 3.186, 5.743], [3.577, 5.769, 12.525], [7.384, 0.016, 9.672], [1.851, 8.677, 5.459], [3.022, 0.339, 18.355], [4.575, 2.135, 23.343], [4.82, 6.129, 18.82], [9.987, 0.544, 18.342], [1.073, 8.34, 19.676], [2.824, 0.987, 23.767], [0.966, 4.446, 18.077], [6.549, 1.021, 16.231], [2.822, 10.053, 22.239], [6.327, 10.051, 22.238], [3.653, 2.456, 15.648], [4.574, 3.388, 21.761], [3.575, 4.322, 17.092], [6.327, 8.678, 23.708], [9.825, 8.677, 23.719], [8.086, 8.64, 21.756], [2.831, 7.259, 19.82], [2.822, 6.239, 23.768], [1.11, 6.943, 18.114], [4.575, 0.664, 21.952], [9.822, 4.798, 22.244], [8.074, 5.916, 21.948], [6.326, 0.986, 23.766], [2.724, 9.822, 20.078], [8.189, 8.444, 19.581], [4.574, 7.386, 23.34], [2.772, 5.593, 18.395], [1.066, 8.64, 21.756], [8.077, 3.39, 21.759], [8.242, 9.892, 18.17], [6.3, 9.628, 19.972], [9.92, 9.746, 20.095], [1.074, 0.667, 21.95], [2.821, 4.799, 22.246], [4.573, 5.913, 21.953], [0.969, 3.248, 19.65], [8.449, 4.231, 17.87], [6.326, 3.428, 23.714], [1.458, 1.57, 18.597], [8.076, 0.667, 21.947], [3.344, 0.173, 16.199], [8.364, 6.467, 14.249], [1.073, 3.389, 21.764], [2.82, 8.679, 23.707], [6.324, 6.238, 23.766], [8.076, 2.134, 23.341], [6.324, 4.8, 22.243], [8.076, 3.318, 19.634], [4.575, 8.638, 21.756], [8.369, 7.18, 17.761], [6.25, 6.049, 15.886], [6.239, 0.164, 17.967], [6.482, 4.713, 19.982], [0.933, 9.471, 17.809], [2.619, 4.483, 20.047], [8.076, 7.386, 23.339], [9.826, 7.203, 19.827], [9.82, 3.426, 23.717], [0.939, 7.955, 16.247], [4.263, 8.816, 15.861], [1.071, 7.387, 23.34], [4.631, 1.284, 18.561], [9.821, 6.234, 23.768], [9.825, 10.048, 22.241], [9.824, 0.983, 23.769], [1.072, 5.914, 21.952], [4.663, 8.137, 19.737], [9.815, 4.574, 20.087], [6.191, 8.803, 16.494], [9.837, 5.757, 18.272], [2.824, 3.428, 23.719], [1.073, 2.133, 23.346], [1.628, 9.101, 14.693], [1.177, 6.86, 12.138], [7.647, 7.514, 15.887], [10.404, 6.118, 16.125], [5.636, 3.737, 16.048], [4.355, 9.191, 18.048], [7.757, 2.545, 16.516], [5.988, 5.882, 19.483], [9.713, 2.046, 19.693], [6.541, 7.104, 19.873], [4.962, 8.825, 14.014], [9.539, 8.571, 15.381], [9.451, 1.559, 16.793], [3.027, 1.294, 15.398], [4.265, 3.488, 16.316], [5.858, 4.741, 13.92], [1.49, 10.281, 12.253], [2.929, 7.423, 16.325], [9.614, 5.044, 14.571], [7.211, 1.917, 18.59], [5.948, 4.892, 15.267], [5.475, 5.496, 12.186]]}, "structure_after_r2SCAN": {"cell_angstrom": [10.5, 10.5, 29.0], "elements": "O Si Si O O Si Si O O Si O O Si O O O O O Si O O O O O O O O O Si O O Si O O O Si Si O O O Si O O O Si O O Si O O Si Si Si O Si O O O O Si O O Si Si Si O Si Si O O O O Hf Hf O Hf Hf O O O Hf Hf O O O O O O O O O O Hf O O O Hf Hf Hf O O O O O O Hf O Hf O O O O O O O O O Hf Hf Hf O O O Hf O O O Hf O O Hf Hf Hf O O Hf O O Hf O O Hf O Hf O O Zr O O O Zr B O O O O O B B O O O Zr O B Zr", "tags": "1000101111101001001100001010101011101111000010000101110001101010001001101211121122121222121222211212211122211212112222212111111212112122221111221111111111111111111111", "positions_angstrom": [[10.444, 0.165, 9.933], [2.773, 7.508, 6.113], [5.548, 6.995, 6.917], [3.584, 1.217, 7.858], [0.576, 4.007, 13.35], [3.217, 6.475, 8.623], [0.551, 3.634, 11.799], [9.99, -0.016, 14.015], [2.503, 0.6, 10.088], [5.906, 10.361, 10.284], [7.634, 2.572, 9.334], [2.497, 7.604, 7.712], [1.117, 10.244, 13.842], [8.548, 8.969, 5.955], [0.393, 4.509, 6.691], [9.218, 6.646, 10.996], [6.854, 7.806, 7.429], [10.115, 5.268, 9.054], [3.889, 0.614, 9.305], [4.722, 9.666, 9.336], [9.142, 8.653, 8.525], [6.147, 5.694, 6.155], [2.276, 0.732, 5.725], [8.913, 0.657, 7.492], [1.692, 4.478, 11.011], [10.33, 0.14, 5.348], [9.778, 8.533, 12.477], [8.212, 4.478, 7.399], [9.176, 9.074, 13.866], [4.796, 1.503, 5.575], [0.758, 2.09, 11.464], [2.027, 4.667, 6.645], [3.028, 6.624, 10.198], [7.539, 8.938, 13.786], [6.056, 9.765, 11.756], [0.05, 9.358, 8.945], [6.482, 3.777, 9.478], [1.996, 0.974, 14.463], [6.246, 7.154, 12.151], [5.096, 1.312, 10.203], [6.69, 4.342, 6.856], [7.545, 0.778, 5.231], [4.416, 7.71, 5.96], [2.776, 3.269, 6.235], [6.179, 8.597, 12.867], [5.593, 3.934, 7.998], [2.401, 5.958, 5.677], [9.656, 5.201, 7.507], [9.346, 6.672, 6.896], [8.358, 3.285, 14.824], [8.824, 0.057, 5.96], [2.357, 5.88, 11.476], [1.148, 0.634, 10.946], [0.623, 8.268, 10.031], [1.202, 10.078, 6.053], [2.55, 5.073, 8.133], [4.798, 6.534, 8.277], [9.534, 4.053, 11.304], [5.477, 3.947, 10.716], [6.364, 1.635, 5.988], [7.503, 5.054, 9.864], [6.475, 1.238, 7.571], [9.056, 5.22, 10.294], [3.366, 1.736, 6.342], [7.773, 1.135, 8.554], [0.888, 9.844, 7.643], [10.462, 7.604, 11.369], [8.456, 7.984, 7.221], [6.737, 3.186, 5.743], [3.556, 5.665, 12.516], [7.394, -0.008, 9.644], [1.851, 8.677, 5.459], [2.993, -0.104, 18.226], [4.53, 1.625, 23.177], [4.763, 5.666, 18.678], [9.95, 0.116, 18.184], [1.042, 7.881, 19.51], [2.778, 0.477, 23.601], [0.912, 4.01, 17.92], [6.522, 0.663, 16.068], [2.776, 9.543, 22.074], [6.282, 9.541, 22.072], [3.822, 2.05, 15.509], [4.529, 2.878, 21.595], [3.532, 3.939, 16.896], [6.281, 8.168, 23.542], [9.78, 8.168, 23.553], [8.04, 8.13, 21.59], [2.781, 6.776, 19.681], [2.777, 5.73, 23.602], [1.093, 6.516, 17.927], [4.529, 0.154, 21.786], [9.777, 4.288, 22.078], [8.029, 5.406, 21.782], [6.28, 0.476, 23.6], [2.693, 9.339, 19.923], [8.146, 8.002, 19.417], [4.529, 6.876, 23.174], [2.72, 5.129, 18.26], [1.021, 8.13, 21.59], [8.031, 2.88, 21.593], [8.205, 9.472, 18.015], [6.25, 9.148, 19.79], [9.882, 9.281, 19.928], [1.028, 0.157, 21.785], [2.776, 4.289, 22.08], [4.528, 5.403, 21.787], [0.911, 2.797, 19.488], [8.405, 3.828, 17.709], [6.281, 2.918, 23.548], [1.426, 1.125, 18.458], [8.031, 0.157, 21.782], [3.335, -0.184, 16.075], [8.262, 6.169, 14.116], [1.028, 2.879, 21.598], [2.775, 8.169, 23.542], [6.279, 5.728, 23.601], [8.031, 1.624, 23.176], [6.279, 4.29, 22.077], [8.035, 2.892, 19.469], [4.53, 8.128, 21.59], [8.337, 6.793, 17.621], [6.177, 5.79, 15.805], [6.227, -0.229, 17.794], [6.425, 4.246, 19.821], [0.902, 9.044, 17.653], [2.585, 3.982, 19.875], [8.031, 6.876, 23.173], [9.797, 6.746, 19.661], [9.775, 2.916, 23.552], [0.902, 7.592, 16.088], [4.2, 8.456, 15.709], [1.026, 6.877, 23.175], [4.602, 0.819, 18.46], [9.776, 5.724, 23.602], [9.779, 9.538, 22.076], [9.779, 0.473, 23.603], [1.027, 5.404, 21.786], [4.612, 7.671, 19.565], [9.768, 4.122, 19.924], [6.145, 8.485, 16.355], [9.798, 5.337, 18.106], [2.779, 2.919, 23.553], [1.028, 1.623, 23.18], [1.54, 8.871, 14.594], [1.169, 6.799, 12.092], [7.615, 7.218, 15.775], [10.293, 5.766, 15.972], [5.684, 3.445, 15.993], [4.237, 8.704, 17.869], [7.74, 2.176, 16.345], [5.94, 5.42, 19.328], [9.662, 1.603, 19.526], [6.509, 6.637, 19.691], [4.918, 8.603, 13.878], [9.493, 8.277, 15.268], [9.415, 1.16, 16.656], [3.042, 0.978, 15.327], [4.313, 3.133, 16.178], [5.794, 4.459, 13.866], [1.423, 10.207, 12.244], [2.852, 7.056, 16.048], [9.531, 4.738, 14.406], [7.185, 1.496, 18.424], [5.92, 4.613, 15.212], [5.452, 5.333, 12.18]]}, "run_times": ["melt and quench of 2 cells with the learned potential PET-MAD, 64 runs (166 atoms): 2,030 to 6,661 s each on 4 vCPUs (AMD EPYC, Intel Xeon).", "r²SCAN relaxation, 127 runs (166 atoms): 93 to 760 s each on 16 vCPUs (AMD EPYC, Intel Xeon).", "HSE06 single point, 4 runs (166 atoms): 392 to 608 s each on 16 vCPUs (AMD EPYC)."]}